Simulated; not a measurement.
{"formula": "Mg2Ge3O8", "space_group": "C2/m", "property": "surface energy and band edges", "of": {"face": "(1 1 0)", "termination": "O, with O at 0.27 Å and Mg at 0.53 Å beneath it as cut"}, "method": {"name": "r²SCAN on a slab, with HSE06 for the band edges that are marked so", "program": "dft", "known_error": "In our tests on ten faces, ionisation energies were on average 0.4 eV off in HSE06 and 0.8 in r²SCAN, and up to 1.1 and 1.7 too low (MgO), and seven faces' affinities 0.3 and 0.4 eV off on average, and up to 0.9 and 1.2; the surface energy is untested."}, "notes": ["The band edges are the crystal's own, and leave out the face's states in the gap.", "The cut breaks 7.3 Ge–O (1.85 Å) and 7.3 Mg–O (2.05 Å) bonds per nm², for the two new faces together.", "The slab is bare and stoichiometric. A learned potential (PET-OMat) chose its cut and starting positions, from which r²SCAN relaxed it, with its middle held. A reconstruction may have been missed.", "The remaining notes are on the crystal's structure and ground state.", "The gap in r²SCAN is typically 20 to 30% too narrow, by our tests."], "structure": {"cell": {"a": 9.912, "b": 5.691, "c": 4.882, "beta": 102.67}, "sites": [["Mg", "4i", 0.2874, 0, 0.8953], ["Ge", "2a", 0, 0, 0], ["Ge", "4h", 0, 0.2603, 0.5], ["O", "4i", 0.0999, 0, 0.3728], ["O", "4i", 0.3946, 0, 0.5992], ["O", "8j", 0.1135, 0.2262, 0.8697]], "relaxed_in": "r²SCAN", "starting_structure": "a calculated one from the Alexandria database", "slab": {"atoms": 65, "thickness_A": 24.5, "surface_cell": {"a": 4.88, "b": 5.71, "gamma": 101.0}}}, "values": {"surface_energy_J_per_m2": 1.37, "ionisation_energy_eV": 7.99, "electron_affinity_eV": 3.83, "ionisation_energy_hse06_eV": 8.83, "electron_affinity_hse06_eV": 3.51, "gap_at_face_eV": 3.25, "filled_surface_states_above_valence_top_eV": 0.76, "empty_surface_states_below_conduction_bottom_eV": 0.15, "tensile_surface_stress_averaged_over_directions_N_per_m": 1.4, "outer_atoms_move_out_from_slab_middle_A": {"O": 0.07}}, "ground_state": {"method": "r²SCAN", "program": "dft", "energy_above_hull_meV_per_atom": 37, "magnetic_order": "none"}, "run_times": {"this_property": ["The learned potential PET-OMat, first guess at the structure, which DFT may not use (13 atoms): 9 s on 4 vCPUs (Intel Xeon).", "The learned potential PET-OMat, screening and relaxations of candidate slabs, 3 runs (at most 128 atoms): from 2.2 min (1 face) to 7.9 min (14 faces) on 16 vCPUs (AMD EPYC), summing to 13 min.", "r²SCAN relaxation in a fixed cell, 2 runs (cell with vacuum): 16 s (39 atoms, 12 k-points, 4 steps) and 71 s (52 atoms, 9 k-points, 6 steps) on 4 vCPUs.", "r²SCAN single point, 4 runs: from 7 s (13 atoms, 96 k-points) to 52 s (52 atoms, 12 k-points, cell with vacuum) on 4 vCPUs, summing to 85 s.", "r²SCAN relaxation in a fixed cell, 4 runs (cell with vacuum): from 16 s (39 atoms, 12 k-points, 5 steps) to 37 s (78 atoms, 9 k-points, 5 steps) on 16 vCPUs (AMD EPYC), summing to 96 s.", "r²SCAN single point, 5 runs (cell with vacuum): from 10 s (52 atoms, 6 k-points) to 33 s (78 atoms, 12 k-points) on 16 vCPUs (AMD EPYC), summing to 2.0 min.", "r²SCAN single point, 3 runs: from 13 s (13 atoms, 100 k-points) to 20 s (39 atoms, 9 k-points, cell with vacuum) on 4 vCPUs (AMD EPYC), summing to 48 s.", "r²SCAN single point with band energies, 3 runs (cell with vacuum): from 48 s (65 atoms, 20 k-points, bands at 28 k-points) to 64 s (78 atoms, 12 k-points, bands at 29 k-points) on 16 vCPUs (AMD EPYC), summing to 2.8 min.", "r²SCAN single point with band energies, 2 runs (13 atoms, bands at 1 k-point): 7 s (48 k-points) and 7 s (50 k-points) on 4 vCPUs (AMD EPYC).", "HSE06 single point with band energies (13 atoms, 48 k-points, bands at 1 k-point): 11 s on 16 vCPUs (AMD EPYC).", "HSE06 single point, 3 runs (cell with vacuum): from 28 s (39 atoms, 9 k-points) to 74 s (52 atoms, 6 k-points) on 16 vCPUs (AMD EPYC), summing to 2.5 min.", "Together these used 6.2 vCPU-hours.", "These runs were for 3 cuts of its faces together."]}}